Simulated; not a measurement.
{"formula": "Mn3TiSe6", "space_group": "R3", "property": "band gap", "method": {"name": "HSE06, without phonons or spin–orbit coupling", "program": "dft", "known_error": "In our tests HSE06 and r²SCAN disagreed on which magnets are half-metals, as on Co₂MnSi and Co₂FeSi, and we have no test of one spin's gap against measurement."}, "notes": ["HSE06 exaggerates a metal's splitting of the spins, and can make a half-metal of one that really has no such gap, or no moments.", "The calculation keeps the crystal's symmetry, so it could miss a gap that needs orbitals or charges to order, or atoms to pair.", "The remaining notes are on the crystal's structure and ground state.", "Without a U, r²SCAN can turn an insulating sulfide or selenide with moments into a metal, as r²SCAN did GaV₄S₈ in our tests, though most such metals had no gap in HSE06 either.", "r²SCAN can give a metal moments that are too large, or that the real one lacks, and can choose the wrong order."], "caution": "The crystal's structure or ground state is in some doubt; see the notes after the results.", "structure": {"cell": {"a": 6.489, "c": 17.571}, "sites": [["Mn", "3a", 0, 0, 0], ["Mn", "3a", 0, 0, 0.1875], ["Mn", "3a", 0, 0, 0.4962], ["Ti", "3a", 0, 0, 0.6834], ["Se", "9b", 0.0078, 0.6913, 0.5917], ["Se", "9b", 0.0199, 0.3466, 0.7574]], "relaxed_in": "r²SCAN", "starting_structure": "a calculated one from the Alexandria database"}, "values": {"band_gap_eV": 0.0, "gap_of_one_spin_eV": 1.68}, "ground_state": {"method": "r²SCAN", "program": "dft", "energy_above_hull_meV_per_atom": 64, "band_gap_eV": 0.0, "magnetic_order": "ferromagnetic"}, "notes_on_the_results": {"notes": ["It is a half-metal in HSE06: the minority spin has a gap of 1.68 eV, with the Fermi level about 0.4 eV above the gap's lower edge.", "In r²SCAN it is a half-metal too.", "The remaining notes are on the crystal's structure and ground state.", "The Mn and Ti ions lie on a symmetry axis and, by a rough count from the net moment, may have their d level partly filled, and no run started from a Jahn–Teller distortion that alternates from ion to ion. So r²SCAN could have missed a gap that needs such a distortion, or an order of the orbitals or charges."]}, "run_times": {"this_property": ["HSE06 single point with band energies, 2 runs (10 atoms, 81 k-points, bands at 12 k-points, spin-polarised): 2.2 to 2.4 min each on 16 vCPUs (AMD EPYC).", "PBEsol+U single point, 6 runs (10 atoms, 16 k-points, spin-polarised): 6 to 14 s each on 4 vCPUs (AMD EPYC), summing to 68 s.", "PBEsol+U search for the lowest filling of the orbitals (10 atoms, 16 k-points, spin-polarised, light settings): 13 s on 4 vCPUs (AMD EPYC).", "Together these used 79 vCPU-minutes."]}}